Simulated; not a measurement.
{"formula": "Yb2Ti2O7", "space_group": "Fd-3m", "property": "formation and cohesive energy", "units": {"formation energy": "eV per atom", "cohesive energy": "eV per atom"}, "notes": ["The measured volume is a single paper's, mostly at room temperature, and other papers' can differ from it by 1 or 2%.", "These energies are for 0 K, without zero-point motion, and without spin–orbit coupling unless their method names it.", "The starting structure is a measured one from the Crystallography Open Database, with 22 atoms in the primitive cell.", "Each ground state has the lowest of a few collinear magnetic orders, which needn't be the real crystal's.", "A method without structure_from relaxed the crystal itself. Its time sums all of its runs on this crystal, with any search of magnetic orders. A method with structure_from starts from that ground state, whose runs its time leaves out, and so does one with relaxed_again_from, which then relaxes the crystal by its own method. Runs on elements and free atoms, which many crystals share, are mostly left out too. Machines differ, so like runs' times can differ severalfold. K-points are counted before symmetry."], "notes_on_several_methods": [{"methods": ["LDA", "BLYP", "PBE", "PBEsol", "revPBE", "RPBE", "BEEF-vdW", "optB86b-vdW", "optB88-vdW", "PBE+D3", "rev-vdW-DF2", "revPBE+D3", "rVV10", "vdW-DF-cx", "vdW-DF2", "vdW-DF3-opt2", "revTPSS"], "note": "The ground state's runs didn't search the filling of the open d or f shell, so a state of lower energy, perhaps with a gap, may have been missed."}, {"methods": ["r²SCAN", "r²SCAN+D3", "r²SCAN+D4", "r²SCAN+rVV10", "r²SCAN+rVV10, corrected for spin–orbit coupling", "r²SCAN, corrected for spin–orbit coupling"], "note": "r²SCAN binds trivalent Yb too weakly, by about 0.6 eV for each Yb atom beyond its usual error, and a compound of divalent Yb too weakly as well, in our tests against measurement. It also puts Yb's filled 4f levels too high, which narrows the gap of a compound of divalent Yb or closes it."}], "calculated": {"the local density approximation": [{"method": "LDA", "program": "our DFT code", "notes": ["Its PAW files were made for PBE, and in tests two programs' LDA formation energies typically differed by 0.01 eV per atom, and by 0.02 in oxides."], "values": {"formation energy": -3.417}, "volume_above_measured_percent": -4.1, "magnetic_order": "ferromagnetic", "vCPU_hours": 9.4, "longest_run": "Our DFT code, LDA single point (44 atoms, 256 k-points, spin-polarised): 13 min on 16 vCPUs (Intel Xeon)"}], "GGAs": [{"method": "BLYP", "program": "our DFT code", "values": {"formation energy": -3.158}, "volume_above_measured_percent": 5.5, "magnetic_order": "ferromagnetic, undecided", "vCPU_hours": 3.3, "longest_run": "Our DFT code, BLYP single point (44 atoms, 216 k-points, spin-polarised): 4.8 min on 16 vCPUs (AMD EPYC)"}, {"method": "PBE", "program": "our DFT code", "values": {"formation energy": -3.029}, "volume_above_measured_percent": 2.5, "magnetic_order": "ferromagnetic", "vCPU_hours": 2.6, "longest_run": "Our DFT code, PBE single point (44 atoms, 216 k-points, spin-polarised): 4.2 min on 16 vCPUs (AMD EPYC)"}, {"method": "PBEsol", "program": "our DFT code", "values": {"formation energy": -3.135}, "volume_above_measured_percent": -1.2, "magnetic_order": "ferromagnetic", "vCPU_hours": 3.9, "longest_run": "Our DFT code, PBEsol single point (44 atoms, 216 k-points, spin-polarised): 9.1 min on 16 vCPUs (Intel Xeon)"}, {"method": "revPBE", "program": "our DFT code", "values": {"formation energy": -2.853}, "volume_above_measured_percent": 4.7, "magnetic_order": "ferromagnetic", "vCPU_hours": 5.7, "longest_run": "Our DFT code, revPBE single point (44 atoms, 216 k-points, spin-polarised): 13 min on 16 vCPUs (Intel Xeon)"}, {"method": "RPBE", "program": "our DFT code", "values": {"formation energy": -2.834}, "volume_above_measured_percent": 5.5, "magnetic_order": "ferromagnetic, undecided", "vCPU_hours": 3.6, "longest_run": "Our DFT code, RPBE single point (44 atoms, 216 k-points, spin-polarised): 7.6 min on 16 vCPUs (Intel Xeon)"}], "GGAs with dispersion forces": [{"method": "BEEF-vdW", "program": "VASP 6.6.1", "values": {"formation energy": -3.03}, "volume_above_measured_percent": 4.3, "magnetic_order": "ferromagnetic, undecided"}, {"method": "optB86b-vdW", "program": "VASP 6.6.1", "values": {"formation energy": -3.256}, "volume_above_measured_percent": 0.6, "magnetic_order": "ferromagnetic"}, {"method": "optB88-vdW", "program": "VASP 6.6.1", "values": {"formation energy": -3.345}, "volume_above_measured_percent": 1.5, "magnetic_order": "ferromagnetic, undecided"}, {"method": "PBE+D3", "program": "our DFT code", "values": {"formation energy": -3.105}, "volume_above_measured_percent": 0.5, "magnetic_order": "ferromagnetic", "vCPU_hours": 2.8, "longest_run": "Our DFT code, PBE+D3 single point (44 atoms, 216 k-points, spin-polarised): 4.0 min on 16 vCPUs (AMD EPYC)"}, {"method": "rev-vdW-DF2", "program": "VASP 6.6.1", "values": {"formation energy": -3.238}, "volume_above_measured_percent": 0.7, "magnetic_order": "ferromagnetic"}, {"method": "revPBE+D3", "program": "our DFT code", "values": {"formation energy": -3.006}, "volume_above_measured_percent": 0.6, "magnetic_order": "ferromagnetic, undecided", "vCPU_hours": 3.3, "longest_run": "Our DFT code, revPBE+D3 single point (44 atoms, 216 k-points, spin-polarised): 7.4 min on 16 vCPUs (Intel Xeon)"}, {"method": "rVV10", "program": "VASP 6.6.1", "values": {"formation energy": -3.296}, "volume_above_measured_percent": 3.3, "magnetic_order": "ferromagnetic, undecided"}, {"method": "vdW-DF-cx", "program": "VASP 6.6.1", "values": {"formation energy": -3.2}, "volume_above_measured_percent": -0.5, "magnetic_order": "ferromagnetic"}, {"method": "vdW-DF2", "program": "VASP 6.6.1", "values": {"formation energy": -3.384}, "volume_above_measured_percent": 7.4, "magnetic_order": "ferromagnetic, undecided"}, {"method": "vdW-DF3-opt2", "program": "VASP 6.6.1", "values": {"formation energy": -3.277}, "volume_above_measured_percent": 0.4, "magnetic_order": "ferromagnetic"}], "meta-GGAs": [{"method": "LAK", "program": "VASP 6.6.1", "values": {"formation energy": -3.485}, "volume_above_measured_percent": 1.8, "magnetic_order": "ferromagnetic, undecided", "notes_on_the_results": {"notes": ["Its formation energy is from fcc Yb (space group Fm-3m), ω-Ti (space group P6/mmm, ferrimagnetic in LAK, unlike the real metal; LAK puts this form 16 meV per atom lower than hcp Ti) and O₂ molecules."]}}, {"method": "MS2", "program": "VASP 6.6.1", "values": {"formation energy": -3.279}, "volume_above_measured_percent": -0.2, "magnetic_order": "ferromagnetic, undecided"}, {"method": "revTPSS", "program": "VASP 6.6.1", "notes": ["In our tests this functional took one or more elements, which it isn't run on, to energies that seem too low by over 0.1 eV per atom. A compound could do the same."], "values": {"formation energy": -3.154}, "volume_above_measured_percent": 0.4, "magnetic_order": "ferromagnetic, undecided"}, {"method": "r²SCAN", "program": "our DFT code", "values": {"formation energy": -3.444, "cohesive energy": 6.47}, "volume_above_measured_percent": -0.5, "magnetic_order": "ferromagnetic, undecided", "vCPU_hours": 2.0, "longest_run": "Our DFT code, r²SCAN single point (44 atoms, 108 k-points, spin-polarised): 3.5 min on 16 vCPUs (AMD EPYC)", "notes_on_the_results": {"notes": ["Its formation energy is from fcc Yb (space group Fm-3m), ω-Ti (space group P6/mmm, lower in r²SCAN than its usual form) and O₂ molecules."]}}, {"method": "r²SCAN", "program": "VASP 6.6.1", "values": {"formation energy": -3.46, "cohesive energy": 6.47}, "volume_above_measured_percent": -0.4, "magnetic_order": "ferromagnetic, undecided", "notes_on_the_results": {"notes": ["Its formation energy is from fcc Yb (space group Fm-3m), ω-Ti (space group P6/mmm, lower in r²SCAN than its usual form) and O₂ molecules."]}}, {"method": "r²SCAN+D3", "program": "our DFT code", "values": {"formation energy": -3.484}, "volume_above_measured_percent": -1.4, "magnetic_order": "ferromagnetic, undecided", "vCPU_hours": 1.7, "longest_run": "Our DFT code, r²SCAN+D3 single point (44 atoms, 108 k-points, spin-polarised): 2.4 min on 16 vCPUs (AMD EPYC)"}, {"method": "r²SCAN+D4", "program": "our DFT code", "values": {"formation energy": -3.505}, "volume_above_measured_percent": -1.2, "magnetic_order": "ferromagnetic, undecided", "vCPU_hours": 1.8, "longest_run": "Our DFT code, r²SCAN+D4 single point (44 atoms, 108 k-points, spin-polarised): 2.4 min on 16 vCPUs (AMD EPYC)"}, {"method": "r²SCAN+rVV10", "program": "our DFT code", "values": {"formation energy": -3.517, "cohesive energy": 6.63}, "volume_above_measured_percent": -1.3, "magnetic_order": "ferromagnetic, undecided", "vCPU_hours": 2.5, "longest_run": "Our DFT code, r²SCAN+rVV10 single point (44 atoms, 32 k-points, spin-polarised, light settings): 1.9 min on 16 vCPUs (Intel Xeon)", "notes_on_the_results": {"notes": ["Its formation energy is from fcc Yb (space group Fm-3m), ω-Ti (space group P6/mmm, lower in r²SCAN+rVV10 than its usual form) and O₂ molecules."]}}, {"method": "SCAN", "program": "VASP 6.6.1", "values": {"formation energy": -3.463}, "volume_above_measured_percent": -1.2, "magnetic_order": "ferromagnetic", "notes_on_the_results": {"notes": ["Its formation energy is from fcc Yb (space group Fm-3m), ω-Ti (space group P6/mmm, ferrimagnetic in SCAN, unlike the real metal; SCAN puts this form 27 meV per atom lower than hcp Ti) and O₂ molecules."]}}, {"method": "r²SCAN+rVV10, corrected for spin–orbit coupling", "program": "our DFT code", "structure_from": "r²SCAN+rVV10", "spin_orbit_shift_from": {"formation energy": "r²SCAN+rVV10+SOC in our DFT code"}, "values": {"formation energy": -3.535}, "vCPU_hours": 2.7, "longest_run": "Our DFT code, r²SCAN+rVV10+SOC single point with band energies (22 atoms, 4×4×4 k-mesh, bands at 9 k-points): 5.2 min on 16 vCPUs (Intel Xeon)", "notes_on_the_results": {"notes": ["Its formation energy is from fcc Yb (space group Fm-3m), ω-Ti (space group P6/mmm, lower in r²SCAN+rVV10 than its usual form) and O₂ molecules."]}}, {"method": "r²SCAN, corrected for spin–orbit coupling", "program": "our DFT code", "structure_from": "r²SCAN", "spin_orbit_shift_from": {"formation energy": "r²SCAN+SOC in our DFT code"}, "values": {"formation energy": -3.463}, "vCPU_hours": 2.0, "longest_run": "Our DFT code, r²SCAN+SOC single point with band energies (22 atoms, 4×4×4 k-mesh, bands at 8 k-points): 4.1 min on 16 vCPUs (Intel Xeon)", "notes_on_the_results": {"notes": ["Its formation energy is from fcc Yb (space group Fm-3m), ω-Ti (space group P6/mmm, lower in r²SCAN than its usual form) and O₂ molecules."]}}], "hybrid functionals": [{"method": "B3LYP", "program": "our DFT code", "values": {}, "volume_above_measured_percent": 1.5, "magnetic_order": "ferromagnetic, undecided", "vCPU_hours": 53, "longest_run": "Our DFT code, B3LYP relaxation (44 atoms, 16 k-points, spin-polarised, 4 steps): 54 min on 32 vCPUs (Intel Xeon)"}, {"method": "HSE06", "program": "our DFT code", "values": {"formation energy": -3.337}, "volume_above_measured_percent": -1.0, "magnetic_order": "ferromagnetic, undecided", "vCPU_hours": 51, "longest_run": "Our DFT code, HSE06 relaxation (44 atoms, 16 k-points, spin-polarised, 4 steps): 53 min on 32 vCPUs (AMD EPYC)", "notes_on_the_results": {"notes": ["Its formation energy is from fcc Yb (space group Fm-3m), ω-Ti (space group P6/mmm, ferrimagnetic in the lowest state that our search found in HSE06, unlike the real metal; HSE06 puts this form 38 meV per atom lower than hcp Ti) and O₂ molecules."]}}, {"method": "HSE06+D3", "program": "our DFT code", "values": {"formation energy": -3.429}, "volume_above_measured_percent": -3.2, "magnetic_order": "ferromagnetic, undecided", "vCPU_hours": 49, "longest_run": "Our DFT code, HSE06+D3 relaxation (44 atoms, 32 k-points, spin-polarised, 4 steps): 36 min on 32 vCPUs (Intel Xeon)", "notes_on_the_results": {"notes": ["Its formation energy is from fcc Yb (space group Fm-3m), ω-Ti (space group P6/mmm, ferrimagnetic in the lowest state that our search found in HSE06+D3, unlike the real metal; HSE06+D3 puts this form 37 meV per atom lower than hcp Ti) and O₂ molecules."]}}, {"method": "HSEsol", "program": "our DFT code", "values": {"formation energy": -3.447}, "volume_above_measured_percent": -3.2, "magnetic_order": "ferromagnetic, undecided", "vCPU_hours": 47, "longest_run": "Our DFT code, HSEsol relaxation (44 atoms, 16 k-points, spin-polarised, 4 steps): 34 min on 32 vCPUs (AMD EPYC)", "notes_on_the_results": {"notes": ["Its formation energy is from fcc Yb (space group Fm-3m), ω-Ti (space group P6/mmm, ferrimagnetic in the lowest state that our search found in HSEsol, unlike the real metal; HSEsol puts this form 27 meV per atom lower than hcp Ti) and O₂ molecules."]}}, {"method": "PBE0", "program": "our DFT code", "values": {}, "volume_above_measured_percent": -1.0, "magnetic_order": "ferromagnetic, undecided", "vCPU_hours": 45, "longest_run": "Our DFT code, PBE0 relaxation (44 atoms, 16 k-points, spin-polarised, 4 steps): 33 min on 32 vCPUs (Intel Xeon)"}, {"method": "r²SCAN0", "program": "our DFT code", "values": {}, "volume_above_measured_percent": -2.1, "magnetic_order": "ferromagnetic, undecided", "vCPU_hours": 51, "longest_run": "Our DFT code, r²SCAN0 relaxation (44 atoms, 16 k-points, spin-polarised, 4 steps): 47 min on 32 vCPUs (Intel Xeon)"}, {"method": "r²SCANh", "program": "our DFT code", "values": {}, "volume_above_measured_percent": -1.3, "magnetic_order": "ferromagnetic, undecided", "vCPU_hours": 30, "longest_run": "Our DFT code, r²SCANh relaxation (44 atoms, 16 k-points, spin-polarised, 4 steps): 22 min on 32 vCPUs (AMD EPYC)"}, {"method": "HSE06, corrected for spin–orbit coupling", "program": "our DFT code", "structure_from": "HSE06", "spin_orbit_shift_from": {"formation energy": "r²SCAN+SOC in our DFT code"}, "values": {"formation energy": -3.357}, "vCPU_hours": 2.1, "longest_run": "Our DFT code, r²SCAN+SOC single point with band energies (22 atoms, 4×4×4 k-mesh, bands at 9 k-points): 4.5 min on 16 vCPUs (Intel Xeon)", "notes_on_the_results": {"notes": ["Its formation energy is from fcc Yb (space group Fm-3m), ω-Ti (space group P6/mmm, ferrimagnetic in the lowest state that our search found in HSE06, unlike the real metal; HSE06 puts this form 38 meV per atom lower than hcp Ti) and O₂ molecules."]}}]}, "without_a_value": [{"methods": ["AM05 in VASP"], "why": "It ran, and gave no value of this that we count. Its report says: Elemental O couldn't be calculated in AM05, so there is no formation energy."}, {"methods": ["OFR2 in VASP"], "why": "Our set-up doesn't run it."}]}